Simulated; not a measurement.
{"material": "Cd(0001) on Ta-ended TaN(10−11) (tungsten carbide structure)", "family": "metal films on conducting carbides and nitrides", "design": {"metal": "Cd(0001)", "substrate": "theta-TaN(10-11):Ta"}, "interface": "Cd(0001) on Ta-ended TaN(10−11) (tungsten carbide structure)", "metal_structure": "hcp", "model": "A clean film on a clean face, at 0 K. It is strained to a common cell with at least six of its atoms to a layer, and never to a smaller one or a multiple of that, even where the two lattices match, so it usually meets the face at many different sites. The work of adhesion is the work to part them, or twice the metal's surface energy if that is less. The contact angle follows from it by the Young–Dupré equation.", "method": "r²SCAN+rVV10 with PAW at 450 eV, in the DFT code. The learned potential PET-MAD searched for the face's reconstruction and the film's placing, and DFT relaxed the lowest that it found, with the ceramic's lower half held and the film's outer layers rigid. There is no dipole correction. Each material's crystal and surface energy, and an insulator's band edges, were calculated once beforehand, and aren't among this design's timed runs.", "check_against_measurements": {"summary": "The work of adhesion was compared with published wetting, mostly read at second hand (Samsonov 1980, Xiao 1996, Nicholas 1998, Frage 2002, and others). Nearly all is of liquid drops, whose works were divided by 0.78, the median ratio of the liquids' measured tensions to the calculated surface energies. Only six pairs on these crystals were scored, too few for a verdict. Changes between Ag, Cu, Co and Ni on TiN were 0.89 J/m² off, against 1.68 for predicting none. The one change of substrate was 2.7 J/m² off, against a single doubtful angle for Co on ZrN, so the least change is supported only for a change of metal. On TiN and TiC, Ag, Cu, Co and Sn came out 0.5 to 1.2 J/m² too high. Pairs that reacted in the laboratory or were disputed were left out, though some are allowed here, such as Co on TiC. The angle was not scored, and the height is unchecked. Those six are all on the rock salt structure. Two that were found later, Cu on Mo₂C and Ag on Ti₂SnC, were missed by 0.1 and 0.2 J/m². The second was calculated to wet fully, so its value is just twice silver's surface energy. The other structures are unchecked, as are films of Sb, Bi and compounds.", "properties": {"work of adhesion": {"bar": "missed, with an error in a change of 1.30 J/m² where at most 0.45 was allowed, on 4 independent changes where 8 were needed", "least_change_taken_as_resolved": "1.5 J/m²"}}}, "warnings": ["This face's ending names its highest atoms, or an ionic crystal's highest cation, which needn't make up its whole outer plane."], "caution": "Some of these results are doubtful; see the notes after them.", "work_of_adhesion_J_per_m2": 0.92, "work_to_part_J_per_m2": 2.37, "work_to_part_before_sides_relax_J_per_m2": 2.7, "work_to_part_by_PET_MAD_J_per_m2": 1.87, "given_back_as_sides_relax_J_per_m2": {"film": 0.28, "ceramic": 0.06}, "contact_angle_degrees": 0, "metal_surface_energy_J_per_m2": 0.46, "ceramic_surface_energy_mean_of_both_faces_J_per_m2": 3.71, "first_layer_above_highest_ceramic_atom_angstrom": 2.47, "first_layer_to_nearest_ceramic_atom": {"Cd–N": {"least_angstrom": 2.69, "mean_angstrom": 3.25, "film_atoms": 12, "film_atoms_near_the_least": 3, "near_means_within_angstrom": 0.35}, "Cd–Ta": {"least_angstrom": 2.95, "mean_angstrom": 3.02, "film_atoms": 12, "film_atoms_near_the_least": 12, "near_means_within_angstrom": 0.35}}, "in_the_top_angstrom_of_a_cell_of_the_bare_face": "1 Ta and 1 N", "area_angstrom2": 90.0, "film_principal_strains": [0.0008, -0.0186], "angle_as_laid_between_film_shortest_in_plane_bond_and_face_shortest_repeat_degrees": 18.9, "k_mesh": [4, 2, 1], "crystals": ["TaN is indexed in P-6m2, with a = 2.930 Å, c = 2.880 Å, as DFT relaxed it. It started from the Crystallography Open Database's entry 1538016, which PET-MAD relaxed first."], "structure_relaxed_by_PET_MAD": {"cell_angstrom": [[-5.153, -2.737, 0.0], [7.102, -13.686, 0.0], [0.0, 0.0, 29.861]], "elements": ["N", "N", "N", "N", "N", "N", "N", "N", "Ta", "Ta", "Ta", "Ta", "Ta", "Ta", "Ta", "Ta", "N", "N", "N", "N", "N", "N", "N", "N", "Ta", "Ta", "Ta", "Ta", "Ta", "Ta", "Ta", "Ta", "N", "N", "N", "N", "N", "N", "N", "N", "Ta", "Ta", "Ta", "Ta", "Ta", "Ta", "Ta", "Ta", "N", "N", "N", "N", "N", "N", "N", "N", "Ta", "Ta", "Ta", "Ta", "Ta", "Ta", "Ta", "Ta", "N", "N", "N", "N", "N", "N", "N", "N", "Ta", "Ta", "Ta", "Ta", "Ta", "Ta", "Ta", "Ta", "Cd", "Cd", "Cd", "Cd", "Cd", "Cd", "Cd", "Cd", "Cd", "Cd", "Cd", "Cd", "Cd", "Cd", "Cd", "Cd", "Cd", "Cd", "Cd", "Cd", "Cd", "Cd", "Cd", "Cd", "Cd", "Cd", "Cd", "Cd", "Cd", "Cd", "Cd", "Cd", "Cd", "Cd", "Cd", "Cd", "Cd", "Cd", "Cd", "Cd", "Cd", "Cd", "Cd", "Cd", "Cd", "Cd", "Cd", "Cd"], "positions_angstrom": [[0.889, -11.319, 5.5], [1.934, -8.582, 5.5], [2.979, -5.844, 5.5], [-1.13, -5.844, 5.5], [-0.085, -3.107, 5.5], [-4.193, -3.107, 5.5], [3.953, -14.056, 5.5], [4.998, -11.319, 5.5], [3.126, -12.172, 5.764], [4.171, -9.435, 5.764], [0.062, -9.435, 5.764], [1.107, -6.698, 5.764], [-3.001, -6.698, 5.764], [-1.956, -3.96, 5.764], [-0.912, -1.223, 5.764], [2.081, -14.909, 5.764], [2.05, -13.329, 7.324], [3.095, -10.591, 7.324], [-1.013, -10.591, 7.324], [0.032, -7.854, 7.324], [1.076, -5.117, 7.324], [-3.032, -5.117, 7.324], [-1.988, -2.38, 7.324], [6.159, -13.329, 7.324], [1.035, -11.372, 7.636], [2.079, -8.635, 7.636], [-2.029, -8.635, 7.636], [-0.984, -5.898, 7.636], [0.06, -3.16, 7.636], [-4.048, -3.16, 7.636], [4.098, -14.109, 7.636], [5.143, -11.372, 7.636], [0.035, -12.557, 9.235], [1.08, -9.82, 9.235], [2.125, -7.083, 9.235], [-1.984, -7.083, 9.235], [-0.939, -4.346, 9.235], [0.106, -1.608, 9.235], [3.099, -15.294, 9.235], [4.144, -12.557, 9.235], [2.097, -13.344, 9.545], [3.141, -10.605, 9.546], [-0.968, -10.607, 9.548], [0.078, -7.87, 9.546], [1.12, -5.132, 9.547], [-2.988, -5.13, 9.55], [-1.942, -2.395, 9.551], [6.208, -13.346, 9.547], [2.146, -11.793, 11.145], [3.185, -9.057, 11.156], [-0.924, -9.06, 11.141], [0.121, -6.321, 11.146], [1.168, -3.581, 11.153], [-2.942, -3.582, 11.165], [5.208, -14.535, 11.149], [1.101, -14.533, 11.142], [0.082, -12.573, 11.466], [1.126, -9.843, 11.475], [2.165, -7.105, 11.475], [-1.94, -7.101, 11.463], [-0.895, -4.362, 11.473], [0.152, -1.631, 11.485], [3.144, -15.317, 11.479], [4.194, -12.576, 11.458], [0.166, -11.04, 12.951], [1.204, -8.31, 12.967], [2.245, -5.567, 12.96], [-1.856, -5.565, 12.945], [-0.809, -2.828, 12.964], [-4.922, -2.83, 12.975], [3.228, -13.773, 12.955], [4.277, -11.038, 12.938], [2.212, -11.837, 13.37], [3.232, -9.08, 13.405], [-0.898, -9.069, 13.354], [0.154, -6.332, 13.376], [1.228, -3.63, 13.387], [-2.894, -3.605, 13.417], [5.235, -14.528, 13.376], [1.128, -14.536, 13.371], [2.693, -10.72, 16.057], [2.373, -13.922, 16.093], [1.311, -5.827, 16.249], [0.993, -8.628, 15.654], [0.202, -12.375, 15.556], [4.825, -12.597, 15.827], [0.072, -0.407, 15.723], [-0.791, -4.199, 15.596], [-1.418, -7.22, 15.705], [3.636, -7.509, 16.005], [-2.451, -1.983, 16.035], [1.686, -2.582, 16.119], [3.222, -9.219, 18.761], [3.14, -12.2, 18.693], [0.892, -4.598, 18.95], [0.756, -7.633, 18.824], [0.63, -10.592, 18.296], [5.706, -10.815, 18.722], [5.643, -13.783, 18.717], [-1.534, -3.038, 18.642], [-1.642, -5.971, 18.456], [3.34, -6.205, 18.714], [3.062, -15.17, 18.755], [1.026, -1.657, 18.86], [4.071, -10.756, 21.575], [3.966, -13.722, 21.575], [1.704, -6.194, 21.575], [1.599, -9.16, 21.575], [1.495, -12.125, 21.575], [6.543, -12.353, 21.575], [-0.663, -1.632, 21.575], [-0.768, -4.598, 21.575], [-0.873, -7.563, 21.575], [4.176, -7.791, 21.575], [-3.24, -3.001, 21.575], [1.809, -3.229, 21.575], [3.282, -9.236, 24.361], [3.177, -12.201, 24.361], [0.915, -4.674, 24.361], [0.81, -7.639, 24.361], [0.706, -10.604, 24.361], [5.754, -10.833, 24.361], [5.649, -13.798, 24.361], [-1.557, -3.077, 24.361], [-1.662, -6.042, 24.361], [3.387, -6.27, 24.361], [3.073, -15.166, 24.361], [1.02, -1.708, 24.361]]}, "structure_relaxed_by_DFT": {"cell_angstrom": [[-5.153, -2.737, 0.0], [7.102, -13.686, 0.0], [0.0, 0.0, 29.861]], "elements": ["N", "N", "N", "N", "N", "N", "N", "N", "Ta", "Ta", "Ta", "Ta", "Ta", "Ta", "Ta", "Ta", "N", "N", "N", "N", "N", "N", "N", "N", "Ta", "Ta", "Ta", "Ta", "Ta", "Ta", "Ta", "Ta", "N", "N", "N", "N", "N", "N", "N", "N", "Ta", "Ta", "Ta", "Ta", "Ta", "Ta", "Ta", "Ta", "N", "N", "N", "N", "N", "N", "N", "N", "Ta", "Ta", "Ta", "Ta", "Ta", "Ta", "Ta", "Ta", "N", "N", "N", "N", "N", "N", "N", "N", "Ta", "Ta", "Ta", "Ta", "Ta", "Ta", "Ta", "Ta", "Cd", "Cd", "Cd", "Cd", "Cd", "Cd", "Cd", "Cd", "Cd", "Cd", "Cd", "Cd", "Cd", "Cd", "Cd", "Cd", "Cd", "Cd", "Cd", "Cd", "Cd", "Cd", "Cd", "Cd", "Cd", "Cd", "Cd", "Cd", "Cd", "Cd", "Cd", "Cd", "Cd", "Cd", "Cd", "Cd", "Cd", "Cd", "Cd", "Cd", "Cd", "Cd", "Cd", "Cd", "Cd", "Cd", "Cd", "Cd"], "positions_angstrom": [[0.889, -11.319, 5.5], [1.934, -8.582, 5.5], [2.979, -5.844, 5.5], [-1.13, -5.844, 5.5], [-0.085, -3.107, 5.5], [-4.193, -3.107, 5.5], [3.953, -14.056, 5.5], [4.998, -11.319, 5.5], [3.126, -12.172, 5.764], [4.171, -9.435, 5.764], [0.062, -9.435, 5.764], [1.107, -6.698, 5.764], [-3.001, -6.698, 5.764], [-1.956, -3.96, 5.764], [-0.912, -1.223, 5.764], [2.081, -14.909, 5.764], [2.05, -13.329, 7.324], [3.095, -10.591, 7.324], [-1.013, -10.591, 7.324], [0.032, -7.854, 7.324], [1.076, -5.117, 7.324], [-3.032, -5.117, 7.324], [-1.988, -2.38, 7.324], [6.159, -13.329, 7.324], [1.035, -11.372, 7.636], [2.079, -8.635, 7.636], [-2.029, -8.635, 7.636], [-0.984, -5.898, 7.636], [0.06, -3.16, 7.636], [-4.048, -3.16, 7.636], [4.098, -14.109, 7.636], [5.143, -11.372, 7.636], [0.035, -12.557, 9.235], [1.08, -9.82, 9.235], [2.125, -7.083, 9.235], [-1.984, -7.083, 9.235], [-0.939, -4.346, 9.235], [0.106, -1.608, 9.235], [3.099, -15.294, 9.235], [4.144, -12.557, 9.235], [2.096, -13.346, 9.545], [3.138, -10.604, 9.545], [-0.971, -10.605, 9.548], [0.074, -7.87, 9.546], [1.117, -5.133, 9.545], [-2.991, -5.129, 9.549], [-1.944, -2.393, 9.553], [6.205, -13.346, 9.549], [2.143, -11.791, 11.141], [3.186, -9.054, 11.153], [-0.925, -9.059, 11.148], [0.115, -6.321, 11.145], [1.162, -3.579, 11.149], [-2.942, -3.581, 11.166], [5.21, -14.534, 11.159], [1.101, -14.532, 11.145], [0.081, -12.568, 11.448], [1.127, -9.838, 11.47], [2.162, -7.108, 11.473], [-1.949, -7.096, 11.453], [-0.898, -4.36, 11.457], [0.155, -1.629, 11.485], [3.145, -15.32, 11.483], [4.189, -12.572, 11.452], [0.175, -11.036, 12.947], [1.183, -8.299, 12.962], [2.221, -5.561, 12.939], [-1.864, -5.563, 12.937], [-0.805, -2.832, 12.964], [-4.935, -2.823, 12.978], [3.212, -13.765, 12.943], [4.275, -11.029, 12.923], [2.197, -11.824, 13.349], [3.264, -9.093, 13.397], [-0.911, -9.058, 13.344], [0.13, -6.326, 13.354], [1.202, -3.637, 13.375], [-2.858, -3.618, 13.422], [5.234, -14.514, 13.371], [1.114, -14.52, 13.353], [2.799, -10.817, 16.078], [2.45, -13.969, 16.092], [1.433, -5.879, 16.163], [1.097, -8.744, 15.614], [0.251, -12.442, 15.559], [4.93, -12.651, 15.85], [0.141, -0.525, 15.75], [-0.77, -4.28, 15.668], [-1.266, -7.264, 15.782], [3.722, -7.554, 16.008], [-2.405, -2.017, 16.026], [1.759, -2.712, 16.126], [3.243, -9.237, 18.713], [3.143, -12.249, 18.707], [0.898, -4.596, 18.781], [0.781, -7.634, 18.701], [0.666, -10.624, 18.302], [5.705, -10.874, 18.572], [5.631, -13.841, 18.693], [-1.545, -3.075, 18.68], [-1.64, -5.977, 18.524], [3.358, -6.22, 18.668], [3.057, -15.216, 18.694], [1.003, -1.669, 18.77], [4.047, -10.727, 21.365], [3.942, -13.692, 21.365], [1.68, -6.165, 21.365], [1.575, -9.13, 21.365], [1.471, -12.096, 21.365], [6.519, -12.324, 21.365], [-0.687, -1.603, 21.365], [-0.792, -4.568, 21.365], [-0.896, -7.534, 21.365], [4.152, -7.762, 21.365], [-3.264, -2.972, 21.365], [1.785, -3.2, 21.365], [3.258, -9.206, 24.15], [3.153, -12.172, 24.15], [0.891, -4.644, 24.15], [0.786, -7.61, 24.15], [0.682, -10.575, 24.15], [5.73, -10.803, 24.15], [5.625, -13.769, 24.15], [-1.581, -3.048, 24.15], [-1.686, -6.013, 24.15], [3.363, -6.241, 24.15], [3.049, -15.137, 24.15], [0.996, -1.679, 24.15]]}, "work_of_adhesion_is_capped": "The calculated work to part is larger than the metal's own work of cohesion, so the work of adhesion is the latter. The work to part is the interface's, and a margin of under about 0.1 J/m² doesn't settle which would break first.", "notes_on_the_results": {"warnings": ["The first layer's atoms have moved sideways against one another by 0.9 Å in rms, so that layer has turned or rearranged under the rest of the film, and the results are for that structure. In PET-MAD this placing takes 1.87 J/m² to part, against a median of 1.87 for all 16."]}, "run_times": ["search of a film's placings with PET-MAD (128 atoms): 105 s on 16 vCPUs (Intel Xeon).", "r²SCAN+rVV10 relaxation of a slab, 5 runs (48 to 128 atoms): 113 to 852 s each on 16 vCPUs (AMD EPYC, Intel Xeon)."]}